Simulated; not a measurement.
{"series": "Al(N(CH3)2)3I*, on the clean faces of conductors", "what_changes": "the face", "about": "These values are gathered from the members' own records, and the series may have further members that aren't given here. A pair of members is compared in the methods that have both. The methods disagree on it if two put it in opposite orders, each by more than any stated margin, and it's otherwise too close to tell if one is within that margin. Signs are counted likewise. A percentage is null where the mean size is within the margin. Agreement between methods doesn't show that they're right.", "quantities": [{"quantity": "the energy of Al(solid) + 6 CH4(g) + 3 NH3(g) + HI(g) → Al(N(CH3)2)3I* + 8 H2(g), in eV", "methods_and_checks": ["Plane-wave PAW DFT. rev-vdW-DF2 made the structures and vibrations, from starts that learned potentials proposed, and r²SCAN+rVV10, optB88-vdW and RPBE are single points on those structures. optB88-vdW is close kin to rev-vdW-DF2, so their agreement shows little, and RPBE has no dispersion, so it binds large fragments too weakly. A star marks what is adsorbed. Each fragment is alone in its cell on a clean face, where a film that grows is crowded and rough. Energies are electronic, with no zero-point energy unless they say so. Against 9 binding energies of H, O and small molecules on Ru, Rh and Ir, derived from measurements, the mean absolute error was 0.33 eV (29% of the mean size) in rev-vdW-DF2, 0.49 (43%) in r²SCAN+rVV10, 0.33 (29%) in optB88-vdW and 0.29 (25%) in RPBE. In rev-vdW-DF2, all of them were too strong. RPBE's error is mostly that of NH₃ and two alkanes, which it binds too weakly or not at all. In rev-vdW-DF2, 7 differences between them of over 0.2 eV (0.61 on average) were 25% off, and 100% had the right sign. So rev-vdW-DF2 missed our pass mark (0.2 eV and 25%, with differences under 50% off and 85% right in sign). Trends between faces are barely tested. No measured case had a halogen, a precursor or a large ligand, or was on Mo or a compound. In all 26 whole reactions that were checked against tabulated enthalpies (of metal halides, carbonyls and RuO₄), all four methods put the way from the gaseous precursor to the film too far uphill, by a mean 1.6 to 1.9 eV a molecule (47% to 57% of the mean size). Their spread doesn't show this error, and how it's shared among the steps is unknown."], "members": [{"member": "Al₃Ta(110)", "rev-vdW-DF2": 0.83, "r²SCAN+rVV10": 1.36, "optB88-vdW": 0.34, "RPBE": 4.66}, {"member": "Al₃Ti(110)", "rev-vdW-DF2": 1.17, "r²SCAN+rVV10": 1.74, "optB88-vdW": 0.65, "RPBE": 4.93}, {"member": "D0₂₃-ZrAl₃(110)", "rev-vdW-DF2": 0.8, "r²SCAN+rVV10": 1.29, "optB88-vdW": 0.25, "RPBE": 4.22}, {"member": "γ-TiAl(110)", "rev-vdW-DF2": 0.96, "r²SCAN+rVV10": 1.46, "optB88-vdW": 0.43, "RPBE": 4.6}, {"member": "η₂-CuAl(001)", "rev-vdW-DF2": 0.09, "r²SCAN+rVV10": 0.38, "optB88-vdW": -0.48, "RPBE": 4.02}, {"member": "θ-CuAl₂(001)", "rev-vdW-DF2": 0.45, "r²SCAN+rVV10": 0.89, "optB88-vdW": -0.08, "RPBE": 4.25}, {"member": "θ-CuAl₂(101)", "rev-vdW-DF2": 1.22, "r²SCAN+rVV10": 1.59, "optB88-vdW": 0.71, "RPBE": 5.06}], "agreement": {"margin": 0.05, "all methods but RPBE": {"on_each_member's_sign": {"agree": 5, "disagree": 2}, "on_each_pair's_order": {"agree": 19, "disagree": 1, "too_close_to_tell": 1}}, "all methods": {"on_each_member's_sign": {"agree": 5, "disagree": 2}, "on_each_pair's_order": {"agree": 17, "disagree": 2, "too_close_to_tell": 2}}, "r²SCAN+rVV10 against rev-vdW-DF2": {"on_each_member's_sign": {"agree": 7, "disagree": 0}, "on_each_pair's_order": {"agree": 19, "disagree": 0, "too_close_to_tell": 2}, "mean_difference": 0.456, "mean_absolute_difference_as_percent_of_the_mean_size": 57.8, "mean_absolute_difference_in_changes_between_members_as_percent_of_their_mean_size": 24.4}, "optB88-vdW against rev-vdW-DF2": {"on_each_member's_sign": {"agree": 5, "disagree": 2}, "on_each_pair's_order": {"agree": 19, "disagree": 0, "too_close_to_tell": 2}, "mean_difference": -0.529, "mean_absolute_difference_as_percent_of_the_mean_size": 67.0, "mean_absolute_difference_in_changes_between_members_as_percent_of_their_mean_size": 6.6}, "RPBE against rev-vdW-DF2": {"on_each_member's_sign": {"agree": 7, "disagree": 0}, "on_each_pair's_order": {"agree": 17, "disagree": 1, "too_close_to_tell": 3}, "mean_difference": 3.75, "mean_absolute_difference_as_percent_of_the_mean_size": 475.0, "mean_absolute_difference_in_changes_between_members_as_percent_of_their_mean_size": 40.1}}}]}